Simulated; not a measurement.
{"formula": "Ba2ZnGe3", "space_group": "Fmmm", "property": "Bader charges", "method": {"name": "r²SCAN, with Bader's analysis of the density", "program": "our DFT code", "known_error": "In our tests on over 100 crystals, our DFT code's and VASP's mean charges of an element differed by 0.01 e in the median, and by about 0.3 e at most, in perchlorates, where our DFT code's match a calculation with all the electrons."}, "notes": ["A Bader charge is not an oxidation state: in a salt it's usually smaller, and in an alloy it also counts how the atoms share the space.", "Our own script averages the atoms' charges, and gives any maximum of the density on a bond between two like atoms of a non-metal or metalloid to those atoms.", "Electrons between the atoms, as in an electride, count as an atom's unless the density has a maximum there."], "values": {"mean_charges_e": {"Ba": 1.21, "Zn": -0.11, "Ge": -0.77}, "mean_basin_volumes_Å3": {"Ba": 28.8, "Zn": 21.2, "Ge": 28.5}}, "structure": {"cell": {"a": 8.655, "b": 10.136, "c": 15}, "sites": [["Ba", "8f", 0.25, 0.25, 0.25], ["Ba", "8h", 0, 0.2388, 0], ["Zn", "8i", 0, 0, 0.3343], ["Ge", "8i", 0, 0, 0.1691], ["Ge", "16n", 0.2443, 0, 0.4158]], "relaxed_in": "r²SCAN", "starting_structure": "a calculated one from the Alexandria database"}, "ground_state": {"method": "r²SCAN", "program": "our DFT code", "energy_above_hull_meV_per_atom": 19, "magnetic_order": "none"}, "run_times": {"this_property": ["Our DFT code, r²SCAN single point with Bader charges (12 atoms, 288 k-points): 15 s on 16 vCPUs (AMD EPYC)."]}}